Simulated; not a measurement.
{"formula": "K2RuBr6", "space_group": "C2/m", "property": "magnetic ordering temperature, exchange couplings and magnons", "method": {"name": "r²SCAN+rVV10 fit to collinear orders' energies, with a classical Monte Carlo", "program": "The DFT code and UppASD 6.0.2", "known_error": "On insulators in our tests, it came within a quarter of the measured ordering temperature for 8 of 17, and was mostly too high."}, "notes": ["These values belong to the calculated collinear order, which may well not be the real one, and another order would have others.", "The couplings are from the energies of collinear orders, with the relaxed crystal held. 12 runs were made, in cells of up to 72 atoms. The k-meshes have 8 to 16 points.", "The model leaves out anisotropy, which can hold a collinear order against a small gain.", "The Curie–Weiss temperature is much rougher than an ordering temperature, and can have the wrong sign where couplings compete.", "A coupling's neighbours are the number of such pairs that an atom of its first site has, on average.", "With the same couplings, quantum spins S would have mean-field and Curie–Weiss temperatures (S + 1)/S times as large as these classical ones.", "The remaining notes are on the crystal's structure and ground state.", "Without a U, the gap in r²SCAN+rVV10 of a compound with moments on an open d shell can be several times too narrow.", "r²SCAN+rVV10 can choose the wrong magnetic order, or give one to a crystal that really has none."], "caution": "Some of these results are doubtful; see the notes after them.", "structure": {"cell": {"a": 12.244, "b": 7.354, "c": 12.055, "beta": 102.76}, "sites": [["K", "4i", 0.1166, 0, 0.3687], ["K", "4i", 0.3812, 0, 0.1291], ["Ru", "4i", 0.2511, 0, 0.7488], ["Br", "4i", 0.0997, 0, 0.8539], ["Br", "4i", 0.4031, 0, 0.6455], ["Br", "8j", 0.1479, 0.2605, 0.1195], ["Br", "8j", 0.1495, 0.2393, 0.6181]], "relaxed_in": "r²SCAN+rVV10", "starting_structure": "a calculated one from the Materials Cloud three-dimensional crystals database, as copied in the data set Massive Atomic Diversity"}, "values": {"neel_temperature_K": null, "mean_field_temperature_K": null, "curie_weiss_temperature_K": -81, "model_keeps_the_order": false, "magnon_bandwidth_meV": null, "mean_spins_with_what_they_induce_μB": {"Ru": 2.0}, "chief_couplings": [{"pair": "Ru–Ru", "distance_Å": 7.03, "neighbours": 2, "spins": "opposed", "J_meV": -2.46}, {"pair": "Ru–Ru", "distance_Å": 7.09, "neighbours": 2, "spins": "parallel", "J_meV": -1.89}, {"pair": "Ru–Ru", "distance_Å": 7.14, "neighbours": 4, "spins": "opposed", "J_meV": -3.3}, {"pair": "Ru–Ru", "distance_Å": 7.58, "neighbours": 2, "spins": "half opposed", "J_meV": 0.42}]}, "ground_state": {"method": "r²SCAN+rVV10", "program": "dft", "energy_above_hull_meV_per_atom": 0, "magnetic_order": "antiferromagnetic"}, "notes_on_the_results": {"notes": ["They are fitted to E = −Σ J e·e over pairs of unit vectors, so a positive J favours parallel spins. There are 6 couplings, out to 7.6 Å, which take in those of longer bonds. Of the couplings, 1 is too small to tell from none, and taken as none. The fit misses the energies by 0.32 meV per spin, where those energies span 22 meV per spin. So large a misfit could hide weak couplings that matter, so the results are rough. One of the orders lies 3.7 meV per spin below the calculated order.", "All of one atom's couplings add up to: Ru +14.3 meV. In such a sum each counts as positive where it favours this order. In the model, parallel spins lie 18 meV per spin above this order, with the structure held.", "Cooled in UppASD, the model ends in another collinear order, 4.2 meV per spin below this order. That gain is 36.9% of the cooled state's energy. In that state the Ru–Ru pairs at 7.09 Å that are parallel in this order have a mean cosine of −1.00, and the Ru–Ru pairs at 7.58 Å that are opposed in this order have a mean cosine of +1.00.", "In a classical Monte Carlo (UppASD) the cooled state orders at 67 K, against 88 K in mean field. Since that state isn't the collinear order that was calculated, neither of its temperatures is given as a value.", "The remaining notes are on the crystal's structure and ground state.", "The crystal's relaxation began in space group Fm-3m with 9 atoms in the primitive cell, and didn't keep that symmetry.", "The ground state leaves out spin–orbit coupling, which is strong on Ru, and can change or remove the moments, and with them the order and any gap."]}, "run_times": {"this_property": ["r²SCAN+rVV10 single point, 12 runs (spin-polarised): from 20 s (36 atoms, 16 k-points) to 80 s (72 atoms, 8 k-points) on 16 vCPUs (AMD EPYC), summing to 8.4 min.", "UppASD, classical Heisenberg Monte Carlo temperature scan with the model's ground state (4 spins and 20 couplings per cell, supercells of some thousands of spins): 28 s on 16 vCPUs (AMD EPYC).", "Together these used 2.4 vCPU-hours."]}}